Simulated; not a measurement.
{"formula": "CaTiW(PO4)3", "space_group": "Cc", "property": "magnetic ground state among collinear orders", "method": {"name": "r²SCAN+U (U = 1.4 eV on Ti and 3 eV on W)", "program": "dft", "known_error": "On oxides and halides with a U in our tests, it told rightly whether a magnet has a net moment or is an antiferromagnet in 158 of 184, missed measured ordered moments by 0.3 μB on average, and gave an order to 10 of 11 that really have none. Its competing phases and elements may have used any of our builds. Put on one zero, their energies agreed within 0.13 meV per atom in nine of ten, but about one magnetic run in fifty ended in another state."}, "notes": ["The moments are spins alone, and a site's is that within a sphere whose radius is about 0.4 of its atom's shortest bond. That holds only a third to three quarters of a 4d or 5d ion's spin.", "The values with spin–orbit coupling rest on a further run, with no atom moved and the spins started along c. All the others leave it out.", "The gap in r²SCAN+U may be too narrow, but a U on Mo or W can also open a gap in a crystal that is really a metal.", "The magnetic orders were compared without spin–orbit coupling, which is strong on W, and can change which is lowest.", "A U can give moments to a compound with one d electron that really has none, as it does the metal SrVO₃, and VO₂, whose ions really pair.", "With a U, an order of the d orbitals can distort a crystal far more than it really does."], "caution": "Some of these results are doubtful; see the notes after them.", "structure": {"cell": {"a": 15.053, "b": 8.765, "c": 8.854, "beta": 124.63}, "sites": [["Ca", "4a", 0, 0.2485, 0], ["Ti", "4a", 0.1433, 0.2498, 0.4282], ["W", "4a", 0.3526, 0.2509, 0.0554], ["P", "4a", 0.1001, 0.3974, 0.7359], ["P", "4a", 0.2472, 0.0411, 0.2368], ["P", "4a", 0.3925, 0.3969, 0.7395], ["O", "4a", 0.0095, 0.3211, 0.7445], ["O", "4a", 0.09, 0.3532, 0.5621], ["O", "4a", 0.0896, 0.4291, 0.2385], ["O", "4a", 0.1665, 0.1447, 0.2403], ["O", "4a", 0.1863, 0.0536, 0.5635], ["O", "4a", 0.2057, 0.3424, 0.9113], ["O", "4a", 0.288, 0.3462, 0.5667], ["O", "4a", 0.3168, 0.0521, 0.9122], ["O", "4a", 0.3305, 0.1484, 0.2365], ["O", "4a", 0.4011, 0.3578, 0.9175], ["O", "4a", 0.4043, 0.4272, 0.2475], ["O", "4a", 0.4857, 0.3254, 0.7409]], "relaxed_in": "r²SCAN+U (U = 1.4 eV on Ti and 3 eV on W)", "starting_structure": "a calculated one from the Alexandria database"}, "values": {"magnetic_order": "ferrimagnetic", "kind_of_order_is_decided_in_this_method": false, "net_moment_μB_per_formula_unit": 1.0, "magnetisation_T": 0.048, "site_moments_μB": {"Ti": -0.7, "W": 0.93}, "with_spin_orbit": {"sizes_of_spin_moments_μB": {"Ti": 0.7, "W": 0.91}, "net_spin_moment_μB_per_formula_unit": 0.96}, "without_it_on_the_same_k_points": {"sizes_of_spin_moments_μB": {"Ti": 0.7, "W": 0.93}, "net_spin_moment_μB_per_formula_unit": 1.0}, "list_of_orders": [{"order": "spins opposed in all of the Ti–W pairs at 4.58 Å, all at 5.10 Å and none at 5.14 Å", "energy_meV_per_magnetic_atom": -6.5}, {"order": "spins opposed in all of the Ti–W pairs at 4.58 Å, none at 5.10 Å and none at 5.14 Å", "energy_meV_per_magnetic_atom": -6.0}, {"order": "spins opposed in all of the Ti–W pairs at 4.58 Å, half at 5.10 Å and half at 5.14 Å", "energy_meV_per_magnetic_atom": -6.0}, {"order": "the ground state's order (spins opposed in all of the Ti–W pairs at 4.58 Å, all at 5.10 Å and all at 5.14 Å)", "energy_meV_per_magnetic_atom": -5.9}, {"order": "parallel spins", "energy_meV_per_magnetic_atom": 0}]}, "ground_state": {"method": "r²SCAN+U", "program": "dft", "energy_above_hull_meV_per_atom": 14}, "notes_on_the_results": {"notes": ["By their coarse meshes of k-points, the list's energies can be several meV off.", "The crystal's relaxation began in space group R3c with 36 atoms in the primitive cell, and didn't keep that symmetry.", "The lowest calculated mixture of competing phases rests on the fitted energy of W, with which that metal's compounds are usually off by 0.1 eV for each of its atoms, and seldom by over 0.3. Alloys and other metal-rich compounds of W are left out in r²SCAN+U, and one of them might lower the mixture.", "The magnetic order is undecided, since the lowest states are too close to rank with confidence. One of them has opposed spins and no net moment, and the values are for another. Spins are opposed in all of the Ti–W pairs at 4.57 Å and in all at 5.10 Å.", "No state is clearly lower than this one, of those found from 12 collinear starts. The list's distances and energies, per Ti or W atom, are from rougher runs with fewer k-points, on the structure relaxed from parallel spins. With the two compared states relaxed and with the full k-points, this state lies 6.1 meV per Ti or W atom below parallel spins. The gap depends on the order: in r²SCAN+U and on the same k-points, another state, with opposed spins and no net moment, has a gap that is 0.08 eV wider. The list leaves out further states, from −5.7 up.", "The electrons with a U may settle in several states, and this is the lowest that a search found in this cell. The orbitals with a U have less symmetry than the starting structure, and the atoms were free to follow. A run that starts from free atoms' orbitals, with high parallel spins, ends instead in a metal. That lies 20 meV per atom above the lowest state that a search of the orbitals finds, with both on a starting guess that a learned potential had relaxed and DFT hadn't."]}}